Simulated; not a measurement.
{"formula": "Na2BiInBr6", "space_group": "R3", "property": "Bader charges", "method": {"name": "r²SCAN+rVV10, with Bader's analysis of the density", "program": "our DFT code", "known_error": "In our tests on over 100 crystals, our DFT code's and VASP's mean charges of an element differed by 0.01 e in the median, and by about 0.3 e at most, in perchlorates, where our DFT code's match a calculation with all the electrons."}, "notes": ["A Bader charge is not an oxidation state: in a salt it's usually smaller, and in an alloy it also counts how the atoms share the space.", "Our own script averages the atoms' charges, and gives any maximum of the density on a bond between two like atoms of a non-metal or metalloid to those atoms.", "The values leave out spin–orbit coupling.", "The remaining notes are on the crystal's structure and ground state.", "Without spin–orbit coupling, the gap in r²SCAN+rVV10 of a compound of Pb, Bi or Po can be far wider than the real one, as it is in PbTe and Bi₂Te₃.", "With spin–orbit coupling a gap in r²SCAN+rVV10 is usually too narrow, so it needn't be nearer the real one than the gap without."], "structure": {"cell": {"a": 7.474, "c": 20.344}, "sites": [["Na", "3a", 0, 0, 0], ["Na", "3a", 0, 0, 0.4836], ["Bi", "3a", 0, 0, 0.6758], ["In", "3a", 0, 0, 0.1932], ["Br", "9b", 0.0124, 0.3379, 0.7497], ["Br", "9b", 0.0164, 0.6154, 0.253]], "relaxed_in": "r²SCAN+rVV10", "starting_structure": "a calculated one from the Alexandria database"}, "values": {"mean_charges_e": {"Na": 0.88, "Bi": 1.53, "In": 0.76, "Br": -0.67}, "mean_basin_volumes_Å3": {"Na": 9.6, "Bi": 22.6, "In": 31.3, "Br": 41.6}}, "ground_state": {"method": "r²SCAN+rVV10", "program": "our DFT code", "energy_above_hull_meV_per_atom": 62, "magnetic_order": "none"}, "run_times": {"this_property": ["Our DFT code, r²SCAN+rVV10 single point with Bader charges (10 atoms, 5×5×5 k-mesh): 27 s on 4 vCPUs (AMD EPYC)."]}}